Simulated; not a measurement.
{"formula": "Ta2MoB6", "space_group": "P6/mmm", "property": "magnetic ground state among collinear orders", "method": {"name": "r²SCAN", "program": "dft", "known_error": "On metals with no moment on V to Ni or in an f shell in our tests, it told rightly whether a magnet has a net moment or is an antiferromagnet in 4 of 7, gave moments to 7 of 18 that have no magnetic order, and made weak magnets' moments several times too large. Its competing phases and elements may have used any of our builds. Put on one zero, their energies agreed within 0.13 meV per atom in nine of ten, but about one magnetic run in fifty ended in another state."}, "notes": ["The moments are spins alone, and a site's is that within a sphere whose radius is about 0.4 of its atom's shortest bond.", "The values with spin–orbit coupling rest on a further run, with no atom moved and the spins started along c. All the others leave it out."], "caution": "Some of these results are doubtful; see the notes after them.", "structure": {"cell": {"a": 5.296, "c": 3.339}, "sites": [["Ta", "2c", "1/3", "2/3", 0], ["Mo", "1a", 0, 0, 0], ["B", "6k", 0.3324, 0, 0.5]], "relaxed_in": "r²SCAN", "starting_structure": "a calculated one from the Alexandria database"}, "values": {"magnetic_order": "antiferromagnetic", "kind_of_order_is_decided_in_this_method": false, "net_moment_μB_per_formula_unit": 0.0, "site_moments_μB": {"Mo": [0.31, -0.31]}, "with_spin_orbit": {"sizes_of_spin_moments_μB": {"Mo": 0.32}}, "without_it_on_the_same_k_points": {"sizes_of_spin_moments_μB": {"Mo": 0.32}}, "list_of_orders": [{"order": "the ground state's order (spins opposed in 2/3 of the Mo–Mo pairs at 5.30 Å)", "energy_meV_per_magnetic_atom": -3.1}, {"order": "parallel spins", "energy_meV_per_magnetic_atom": 0}, {"order": "no moments", "energy_meV_per_magnetic_atom": 6.7}]}, "ground_state": {"method": "r²SCAN", "program": "dft", "energy_above_hull_meV_per_atom": 107}, "notes_on_the_results": {"notes": ["By their coarse meshes of k-points, the list's energies can be several meV off.", "The magnetic order is undecided, since the lowest states are too close to rank with confidence. One of them has a net moment of 0.4 μB per formula unit, and the values are for another. Spins are parallel out to 3.34 Å, and opposed in 2/3 of the Mo–Mo pairs at 5.30 Å and in 2/3 at 6.26 Å. The spins form alternating (100) layers, 4.6 Å apart. DFT often gives a metal weak moments that the real one lacks, so this one's may not be real.", "This is the lowest state found from five collinear starts. The list's distances and energies, per Mo, are from rougher runs with fewer k-points, on the structure relaxed from parallel spins. With the two compared states relaxed and with the full k-points, this state lies 3.3 meV per Mo below parallel spins."]}}